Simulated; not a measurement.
{"formula": "Sc2SbN", "space_group": "P4/nmm", "property": "Bader charges", "method": {"name": "r²SCAN, with Bader's analysis of the density", "program": "our DFT code", "known_error": "In our tests on over 100 crystals, our DFT code's and VASP's mean charges of an element differed by 0.01 e in the median, and by about 0.3 e at most, in perchlorates, where our DFT code's match a calculation with all the electrons."}, "notes": ["Sites are numbered by element in the order of the structure's list, and are given only where an element's atoms differ by 0.05 e or more.", "A Bader charge is not an oxidation state: in a salt it's usually smaller, and in an alloy it also counts how the atoms share the space.", "Our own script averages the atoms' charges, and gives any maximum of the density on a bond between two like atoms of a non-metal or metalloid to those atoms.", "Electrons between the atoms, as in an electride, count as an atom's unless the density has a maximum there.", "The values leave out spin–orbit coupling."], "caution": "The crystal's structure or ground state is in some doubt; see the notes after the results.", "structure": {"origin_choice": 2, "cell": {"a": 4.206, "c": 8.46}, "sites": [["Sc", "2a", 0.75, 0.25, 0], ["Sc", "2c", 0.25, 0.25, 0.3156], ["Sb", "2c", 0.25, 0.25, 0.6787], ["N", "2c", 0.25, 0.25, 0.0718]], "relaxed_in": "r²SCAN", "starting_structure": "a calculated one from the Alexandria database"}, "values": {"mean_charges_e": {"Sc": 1.74, "Sb": -1.6, "N": -1.87}, "charges_of_unlike_sites_e": {"Sc1": 1.81, "Sc2": 1.66}, "mean_basin_volumes_Å3": {"Sc": 10.7, "Sb": 39.1, "N": 14.4}}, "ground_state": {"method": "r²SCAN", "program": "our DFT code", "energy_above_hull_meV_per_atom": 86, "magnetic_order": "none"}, "notes_on_the_results": {"notes": ["The remaining notes are on the crystal's structure and ground state.", "The ground state's bands, in r²SCAN, touch or overlap only slightly, and that functional can close a real gap."]}, "run_times": {"this_property": ["Our DFT code, r²SCAN single point with Bader charges (8 atoms, 576 k-points): 22 s on 4 vCPUs (AMD EPYC)."]}}